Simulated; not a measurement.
{"film": "amorphous In–Ga–Zn oxide (In:Ga:Zn = 1:4:1)", "defect": "one added H", "method": "Plane-wave PAW DFT in VASP 6.6.1, with the potentials In_d, Ga_d_GW, Zn, O and H, at 450 eV, in a periodic amorphous cell of about 72 metal atoms, made self-consistent at the one k-point (¼, ¼, ¼). Each run begins with a rough one in PBEsol, which in a charged cell gives a BRMIX warning, as it starts from neutral atoms. Every run is a single point at a structure that r²SCAN relaxed in our DFT code, in a cell that a learned potential had quenched. A defect's structure is a minimum from a search about one site. It needn't be the lowest there, nor its charge the stable one. The cell has one defect for about 100 O, and a uniform background cancels any charge. Its O are matched to the perfect film's by the least movement, which also names any vacant site, and a distance from the defect is from the nearest of that site and its H. r²SCAN and LAK are meta-GGAs, and HSE06 is a screened hybrid. A quadrupole coupling, as NMR sees it, is C_Q = eQV_zz/h, where V_zz is the largest principal value in size of the electric field gradient at the nucleus, with the atoms at rest and no spin. η is that tensor's asymmetry, from 0 to 1, and near 1 the sign of C_Q means little. Q is 2.85783 for ²H, −25.58 for ¹⁷O, 772 for ¹¹⁵In, 107 for ⁷¹Ga and 122 for ⁶⁷Zn, in mb (Pyykkö, Mol. Phys. 116, 1328, 2018), the last good to 8%. The cores are frozen, so their polarisation is left out. The atoms described are any H, any hydroxyl's O, the nearest metal to any H on metal and, where electrons are trapped, the nearby metal or pair of metals whose spheres gain most s electrons in r²SCAN. Beside an H, those must also match the metals that hold the electrons in our DFT code. If that leaves no O or no metal, the most changed one is added, which is that within 4 Å whose 1s level the defect moves most, up or down. In, Ga and Zn count as bonded to O within 2.65, 2.35 and 2.5 Å, and to H within 2.45, 2.2 and 2.25, and H to O within 1.3.", "film's_making": "The film is modelled by 8 cubic, periodic and stoichiometric cells of 174 atoms, with no surface and no hydrogen of their own. A learned potential cooled each from a melt, at 10 K/ps from 1,900 to 700 K, at no pressure. r²SCAN relaxed the cells to zero pressure, though a cube keeps a shear stress of about 1 GPa, and aged them: it put a vacancy (neutral, and +2) or a proton at each O, or a hydride beside each metal atom, relaxed, undid that and relaxed again, and kept any form that was over 0.04 eV lower with no O–O or metal–metal bond. A wider search can still find lower ones. A sputtered or ALD film isn't made so, and its structure may differ.", "known_errors": "Against PySCF's r²SCAN with all electrons in 11 small molecules, the gradients at In, Ga and Zn were on average 10 to 12% too small with the usual potentials, and 2 to 4% with semicore ones, which free the next s and p shells. With either they were about 4% too small at O, and 3% too large at H. In four cells of amorphous InGaZnO₄, semicore potentials raised In's by 10%, Ga's by 9% and Zn's by 4%. No value here is corrected for that. In five defects' cells with the usual potentials, a cutoff of 600 eV or four k-points moved an element's in r²SCAN by under 1% on average. No larger cell was tried, and no second code has repeated a film.", "lab_check": "Against seven measured couplings of Zn, Ga and O in crystalline oxides and hydroxides, r²SCAN's median miss was 20%, which misses our bar of 15%, LAK's 20% and HSE06's 18%. r²SCAN's were 20 to 26% too small at three Ga, 43% at the one Zn, and up to 17% too large at three O. With semicore potentials, which we tried afterwards, its median miss was 18%. We found none at In or H, or in a film.", "series": "Quadrupole couplings: added H atoms in amorphous In–Ga–Zn oxide (In:Ga:Zn = 1:4:1)", "cell": {"name": "cell 2, site 112", "atoms_with_no_defect": "In12 Ga48 Zn12 O102", "side_Å": 12.82, "film's_density_g/cm³": 5.53}, "charge": "−1", "hydrogen_is": "H on metal", "atoms_within_4_Å_of_the_defect_or_described_below,_by_their_numbers_in_this_cell,_xyz_in_Å": "H 174: 0.00 0.00 0.00; Ga 38: 1.09 0.96 -0.55; O 125: 1.00 0.68 2.35; O 104: 1.08 0.79 -2.37; O 99: 1.89 -1.96 0.42; O 112: -1.87 2.03 -0.55; O 121: 0.69 2.79 -0.11; Ga 22: -2.39 1.24 1.03; O 146: -2.17 -0.35 1.97; O 83: 2.88 0.76 -0.09; O 116: -1.18 -2.75 -0.07; Ga 54: 0.45 -2.99 0.88; O 157: 0.63 -2.12 -2.28; In 7: -2.11 -1.74 -1.62; In 11: 2.67 -0.43 1.69; O 165: -1.60 -0.09 -2.80; Ga 18: 0.16 -0.55 -3.18; Zn 62: 0.64 2.53 1.91; In 6: -0.49 -0.42 3.19; O 86: -3.25 -0.17 -0.60; O 102: 0.07 -2.45 2.58; O 152: -1.39 2.49 2.22; Ga 19: -0.79 3.37 -1.27; Ga 53: -2.93 1.17 -1.95; In 5: 2.58 -2.23 -1.47", "about_this_form": ["This form came from a search for H on metal, which usually isn't the lowest at this charge: in r²SCAN a hydroxyl beside a metal–metal bond is often lower.", "The film doesn't go back once this defect is undone, so its changes include a lasting rearrangement."], "nuclei": [{"nucleus": "²H of atom 174", "is": "an H on metal", "neighbours_(and_how_many_O_each_metal_has)": "Ga at 1.55 Å (3 O); nearest O at 2.64 and 2.72 Å", "C_Q_MHz": {"r²SCAN": 0.077, "LAK": 0.08, "HSE06": 0.078}, "η": {"r²SCAN": 0.02, "LAK": 0.02, "HSE06": 0.02}}, {"nucleus": "¹⁷O of atom 125", "is": "the most changed O within 4 Å", "neighbours_(and_how_many_O_each_metal_has)": "Zn at 1.94 Å (4 O), In at 2.04 Å (5 O), In at 2.11 Å (6 O)", "from_the_defect_Å": 2.64, "in_the_perfect_film": "Zn at 2.03 Å (5 O), In at 2.11 Å (5 O), Ga at 2.15 Å (5 O), In at 2.21 Å (6 O)", "moved_from_there_Å": 0.63, "in_the_perfect_film_in_r²SCAN": {"C_Q_MHz": -3.52, "η": 0.58}, "C_Q_MHz": {"r²SCAN": 5.31, "LAK": 4.93, "HSE06": 5.52}, "η": {"r²SCAN": 0.21, "LAK": 0.21, "HSE06": 0.23}}, {"nucleus": "⁷¹Ga of atom 38", "is": "the nearest metal to an H on metal", "neighbours": "O at 1.83, 1.86 and 1.92 Å; H at 1.55 Å; nearest metal Zn at 2.95 Å", "from_the_defect_Å": 1.55, "in_the_perfect_film": "O at 1.83, 1.84, 1.95, 2.09 and 2.15 Å; nearest metal In at 2.82 Å", "moved_from_there_Å": 0.25, "in_the_perfect_film_in_r²SCAN": {"C_Q_MHz": 18.6, "η": 0.83}, "C_Q_MHz": {"r²SCAN": -22.5, "LAK": -22.4, "HSE06": -23.0}, "η": {"r²SCAN": 0.62, "LAK": 0.61, "HSE06": 0.62}}], "other_atoms_within_4_Å": {"columns": "the atom (and its neighbours), its distance from the defect in Å, C_Q in MHz in the perfect film in r²SCAN, the same here in r²SCAN, LAK and HSE06, and η here in r²SCAN", "rows": ["O 104 (Ga2Zn) 2.72 5.59 4.37 4.08 4.56 0.73", "O 99 (In2Ga, was In2Ga2) 2.75 1.68 5.81 5.37 6.06 0.13", "O 112 (Ga3) 2.81 -4.72 5.03 -4.75 5.21 0.98", "O 121 (Ga2Zn2) 2.87 3.09 2.72 2.67 2.77 0.50", "Ga 22 (5 O, was 4 O) 2.88 17.4 -20.4 -20.5 -21.0 0.88", "O 146 (InGa2) 2.95 5.86 6.20 5.84 6.40 0.33", "O 83 (In2Ga) 2.98 -4.19 -4.15 -3.91 -4.35 0.86", "O 116 (InGa2) 2.99 6.69 6.73 6.39 6.91 0.57", "Ga 54 (4 O) 3.15 13.4 11.0 10.9 11.4 0.84", "O 157 (In2Ga) 3.18 5.26 4.34 4.03 4.55 0.56", "In 7 (5 O) 3.18 91 -147 -146 -156 0.66", "In 11 (6 O) 3.19 154 76 74 79 0.77", "O 165 (InGa2) 3.22 5.59 5.58 5.28 5.76 0.55", "Ga 18 (4 O) 3.23 -15.3 -12.1 -12.0 -12.4 0.90", "Zn 62 (4 O, was 5 O) 3.24 -15.4 16.7 16.9 16.9 0.45", "In 6 (5 O) 3.26 -202 148 148 156 0.55", "O 86 (InGa3, was InGa2) 3.31 3.48 2.78 2.68 2.88 0.69", "O 102 (InGa2) 3.56 4.54 4.42 4.11 4.60 0.56", "O 152 (Ga2Zn2) 3.61 -2.64 -2.45 -2.39 -2.54 0.51", "Ga 19 (4 O, was 5 O) 3.68 -20.3 -20.7 -20.9 -21.5 0.95", "Ga 53 (6 O) 3.71 -21.4 -19.9 -20.2 -20.6 0.58", "In 5 (5 O, was 6 O) 3.72 190 319 316 334 0.26"]}, "run_times": ["r²SCAN ground state, with core levels and field gradients, in VASP, 2 runs (174 to 175 atoms): 726 to 770 s each on 16 vCPUs (AMD EPYC, Intel Xeon).", "LAK ground state, with core levels and field gradients, in VASP (175 atoms): 850 s on 16 vCPUs (AMD EPYC).", "HSE06 ground state, with core levels and field gradients, in VASP (175 atoms): 3,520 s on 16 vCPUs (Intel Xeon)."]}